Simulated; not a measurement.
{"formula": "GeO2", "space_group": "P3_121", "property": "spin–orbit splittings at the band edges", "method": {"name": "r²SCAN with spin–orbit coupling", "program": "dft", "known_error": "In our tests on 11 semiconductors with no atom heavier than tellurium, r²SCAN's split-off energies were typically 5% under the measured ones (in Carrier and Wei, arXiv:cond-mat/0403409), while its gaps are usually too narrow, and its spin splittings have had only one test against measurement (Sakano et al., arXiv:1205.3005)."}, "notes": ["The bands, and so the gap, were made self-consistent with spin–orbit coupling, with no atom moved.", "The remaining notes are on the crystal's structure and ground state.", "A real form can lie above another if it is made at high pressure or temperature. DFT can also misrank two forms, as r²SCAN puts rutile above anatase, and hcp Co above bcc.", "The gap in r²SCAN is typically 20 to 30% too narrow, by our tests."], "structure": {"cell": {"a": 4.988, "c": 5.675}, "sites": [["Ge", "3a", 0.451, 0, "1/3"], ["O", "6c", 0.093, 0.6968, 0.4232]], "relaxed_in": "r²SCAN", "starting_structure": "a measured one from the Crystallography Open Database"}, "values": {"r²SCAN_gap_without_the_coupling_eV": 4.22, "r²SCAN_gap_with_the_coupling_eV": 4.22, "valence_top_at": "K", "conduction_bottom_at": "Γ", "valence_spin_splitting_meV": 0, "conduction_spin_splitting_meV": 0, "conduction_spin_splitting_coefficient_α_eV_Å": "under 0.05"}, "measured": ["Measured: band gap 6.6 eV (hexagonal, quartz type)."], "ground_state": {"method": "r²SCAN", "program": "dft", "energy_above_hull_meV_per_atom": 58, "magnetic_order": "none"}, "notes_on_the_results": {"notes": ["Without the coupling, neither edge is a threefold level that lies clear of the other bands, so no split-off energy is given.", "Spins at the valence edge: the band's two branches lie within 1 meV of each other. The edge is a valley away from the k-points at which time reversal makes them meet, so it has no Rashba coefficient.", "Spins at the conduction edge: the band's two branches lie within 1 meV of each other. Near Γ they have no splitting that is linear in k, or one with a coefficient under 0.05 eV Å.", "The remaining notes are on the crystal's structure and ground state.", "The crystal lies 58 meV per atom above another structure of this formula, one from the Materials Project in space group P4_2/mnm."]}, "run_times": {"this_property": ["r²SCAN+SOC single point with band energies (9 atoms, 100 k-points, with a search for the band edges): 49 s on 16 vCPUs (Intel Xeon)."]}}